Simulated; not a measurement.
{"formula": "Tl2SrPuS4", "space_group": "P2/m", "property": "orbital make-up of the electronic states", "method": {"name": "r²SCAN+rVV10, with Löwdin's projections of the states", "program": "our DFT code", "known_error": "In our tests on 61 crystals, our DFT code and VASP agreed within 0.05 eV on a centre and 1 point on a share nine times in ten, but another choice of orbitals often changes a share by 10 to 60% of itself, and typically moves a centre by 0.1 eV, or by 0.3 for an early metal's d and 0.7 for a metal's p."}, "notes": ["Our DFT code projects the states on free atoms' orbitals, made orthogonal by Löwdin's method, and our own script averages over energy, so counts and shares are approximate.", "A shell's centre is the mean energy of the middle 80% of its filled states, over all its element's atoms, and its marks are the means around their 10% and 90% points. Its count includes its share of the bonds, so a formally empty shell has one too.", "Energies are from the valence-band top, and states are counted down to −12 eV, or −17 for Tl 6s, Tl 6p, Pu 6d and S 3p. A shell may have gaps between its marks, so its centre is a mean and needn't be a level. Weight in a distant band can pull a mark far out, and the centre too.", "In reality the 5f states of Pu are much changed by spin–orbit coupling and by correlation, which are left out, so their figures are only a rough guide.", "The shares of the highest filled and the lowest empty state are means over any states that are degenerate with them. Those within 0.3 eV can differ, since a flatter band nearby can outweigh that state.", "The rest of the states lies in shells that aren't named, such as most elements' outer s, or in no orbital, as between the atoms. Most metals' empty p shells aren't projected on, so their neighbours' counts and shares take in part of that weight.", "The empty d shell of Sr is projected on for the shares, and not for the counts.", "The d shells of Sr and Pu are wide enough to take in part of the neighbours' states, so their weight in the filled states can be too high.", "These states are calculated without spin–orbit coupling, which would split Tl 6p.", "The remaining notes are on the crystal's structure and ground state.", "A partly filled 5f shell has several states in r²SCAN, and a calculation can end in one that is up to 0.1 eV per atom above the lowest, with another gap and another ranking of the magnetic orders.", "r²SCAN puts the filled 5f levels of plutonium too high and the empty ones too low, so the real gap may be much wider than r²SCAN's.", "r²SCAN+rVV10 can choose the wrong magnetic order, or give one to a crystal that really has none."], "caution": "The crystal's structure or ground state is in some doubt; see the notes after the results.", "structure": {"cell": {"a": 7.191, "b": 4.154, "c": 7.72, "beta": 108.13}, "sites": [["Tl", "1a", 0, 0, 0], ["Tl", "1e", 0.5, 0.5, 0], ["Sr", "1f", 0, 0.5, 0.5], ["Pu", "1g", 0.5, 0, 0.5], ["S", "2m", 0.2661, 0, 0.7076], ["S", "2n", 0.2868, 0.5, 0.2973]], "relaxed_in": "r²SCAN+rVV10", "starting_structure": "a calculated one from the Alexandria database"}, "values": {"filled_shells": {"Tl 6s": {"electrons_per_atom": 1.9, "centre_eV": -4.42, "lower_mark_eV": -5.9, "upper_mark_eV": -0.9}, "Tl 6p": {"electrons_per_atom": 0.9, "centre_eV": null, "lower_mark_eV": null, "upper_mark_eV": -1.7}, "Pu 6d": {"electrons_per_atom": 2.4, "centre_eV": null, "lower_mark_eV": null, "upper_mark_eV": -1.6}, "Pu 5f": {"electrons_per_atom": 5.0, "centre_eV": -1.67, "lower_mark_eV": -2.6, "upper_mark_eV": -0.8}, "S 3p": {"electrons_per_atom": 4.7, "centre_eV": -2.27, "lower_mark_eV": -3.9, "upper_mark_eV": -1.1}}, "shares_within_0.3_eV_of_the_valence_band_top_percent": {"S 3p": 46, "Pu 5f": 27, "Tl 6s": 20, "Sr 4d": 2, "Pu 6d": 1, "Tl 6p": 1, "the rest": 3}, "shares_within_0.3_eV_of_the_conduction_band_bottom_percent": {"Pu 5f": 77, "S 3p": 16, "Sr 4d": 2, "Tl 6p": 2, "Tl 6s": 1, "Pu 6d": 1, "the rest": 2}, "shares_of_the_highest_filled_state_percent": {"S 3p": 45, "Pu 5f": 34, "Tl 6s": 18, "the rest": 2}, "shares_of_the_lowest_empty_state_percent": {"Pu 5f": 81, "S 3p": 10, "Sr 4d": 4, "Tl 6p": 3, "Tl 6s": 1, "the rest": 1}}, "ground_state": {"method": "r²SCAN+rVV10", "program": "our DFT code", "energy_above_hull_meV_per_atom": 37, "magnetic_order": "antiferromagnetic"}, "notes_on_the_results": {"notes": ["Part of Tl 6p lies far down, among the s bands, which pull its lower mark down to −12.1 eV, and can pull its centre too, which comes out at −4.33 eV, so neither is given as a value.", "Part of Pu 6d lies far down, among the s bands, which pull its lower mark down to −12.3 eV, and can pull its centre too, which comes out at −4.84 eV, so neither is given as a value.", "The remaining notes are on the crystal's structure and ground state.", "The ground state's moments on plutonium are the spins alone, without the orbital moments that spin–orbit coupling brings. The real moments on plutonium, and their order, may be quite different, or they may vanish."]}, "run_times": {"this_property": ["Our DFT code, r²SCAN+rVV10 single point with density of states, 2 runs (16 atoms, 4×4×4 k-mesh, 8×8×8 k-mesh for the density of states, spin-polarised): 98 s to 1.8 min each on 16 vCPUs (Intel Xeon).", "Of these, the runs added for the analysis of the shells (methods run: r²SCAN+rVV10) used 28 vCPU-minutes.", "Of these, the runs added for the analysis of the band edges (methods run: r²SCAN+rVV10) used 26 vCPU-minutes.", "A calculation may also rest on runs that weren't added for it."]}}